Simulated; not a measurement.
{"formula": "Ba2SrCu", "space_group": "Cmcm", "property": "plasma frequency and Fermi velocity", "method": {"name": "r²SCAN+rVV10", "program": "The DFT code and BoltzTraP2 26.3.1", "known_error": "In our tests on 28 metals, its plasma frequencies missed the measured ones by 13% in the median and were mostly too high, most of all in the magnets Fe and FeSn, at 1.7 and 2.6 times the measured."}, "notes": ["BoltzTraP2 interpolated the bands from 736 irreducible k-points. The sums over the Fermi surface are at 300 K, without spin–orbit coupling. The plasma frequency is Drude's, unscreened. All electrons are taken to have one mean free path λ, which isn't calculated. Correlations that make electrons heavier are left out.", "These are the figures of the magnetic order that is given, and can change much with that order.", "The remaining notes are on the crystal's structure and ground state.", "r²SCAN+rVV10 can give a metal moments that are too large, or that the real one lacks, and can choose the wrong order."], "caution": "The crystal's structure or ground state is in some doubt; see the notes after the results.", "structure": {"cell": {"a": 4.34, "b": 14.344, "c": 11.364}, "sites": [["Ba", "8f", 0, 0.1394, 0.0755], ["Sr", "4c", 0, 0.4056, 0.25], ["Cu", "4c", 0, 0.7481, 0.25]], "relaxed_in": "r²SCAN+rVV10", "starting_structure": "a calculated one from the Alexandria database"}, "values": {"plasma_frequency_eV": 2.1, "rms_fermi_velocity_1e5_m_per_s": 2.78, "resistivity_times_mean_free_path_1e-16_ohm_m2": 33.6, "lowest_plasma_frequency_eV": 1.99, "highest_plasma_frequency_eV": 2.2, "resistivity_times_mean_free_path_along_best_axis_1e-16_ohm_m2": 29.3, "resistivity_times_mean_free_path_along_worst_axis_1e-16_ohm_m2": 38.2, "spin_polarisation_of_current_percent": 13}, "ground_state": {"method": "r²SCAN+rVV10", "program": "dft", "energy_above_hull_meV_per_atom": 85, "magnetic_order": "ferromagnetic", "kind_of_order_is_decided_in_this_method": false}, "notes_on_the_results": {"notes": ["The plasma frequency is 2.20 eV along c, 2.09 along a and 1.99 along b, with a root mean square of 2.10.", "The resistivity times λ is 29.3 × 10⁻¹⁶ Ω m² along c, 34.5 along a and 38.2 along b, with a harmonic mean of 33.6.", "The mean plasma frequency is 1.58 eV for the majority spin and 1.38 eV for the minority spin, which add in squares. In these sums the two spins have 0.69 and 0.27 states per eV and atom, with root-mean-square velocities of 2.46 and 3.47 × 10⁵ m/s. With one relaxation time, the current's spin polarisation is 13%, in favour of the majority spin.", "The remaining notes are on the crystal's structure and ground state.", "The magnetic order is undecided, since no order with opposed spins was tried."]}, "run_times": {"this_property": ["r²SCAN+rVV10 single point with band energies, 7 runs (8 atoms, 288 k-points, spin-polarised): from 54 s (bands at 54 k-points) to 92 s (bands at 306 k-points) on 16 vCPUs (AMD EPYC), summing to 8.7 min.", "BoltzTraP2, band interpolation and Boltzmann transport, 4 runs (8 atoms, 14 bands): from 3 s (120 irreducible k-points) to 6 s (736 irreducible k-points) on 4 vCPUs (AMD EPYC), summing to 17 s.", "Together these used 2.3 vCPU-hours."]}}